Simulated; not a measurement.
{"material": "amorphous SiO₂/largely crystalline HfO₂ with an oxide layer of 75% Y and 25% Li", "family": "dipole layers between amorphous silica and largely crystalline hafnia", "design": {"dopant": "Li", "codopant": "Y", "share": 75}, "added_cations_1e14_per_cm2": {"Li": 1.81, "Y": 5.44}, "method": "Learned potentials made this structure. NEP89 quenched the two films, and PET-MAD relaxed them, and then, with every mass set to 25 u, melted the middle of the stack at 5000 K, held it at 3200 K for 4.5 ps, cooled it to 1400 K in 9 ps and then to 100 K, and relaxed it. r²SCAN at 500 eV (PAW, Γ point, dipole correction) then relaxed it for up to 12 steps, towards 0.12 eV/Å. Atoms tagged 0 stayed where the potentials put them, and those tagged 2 moved as one body. The undoped stacks' and crystalline oxides' values were calculated beforehand in the DFT code, with the same PAW files. A threshold shift is the vacuum step of a blank, which is the same stack with a layer of HfO₂, less this stack's.", "check_against_measurements": "This method missed its check: for six elements, differences between mean shifts were 0.32 V off, where 0.25 was allowed and predicting no change gives 0.44. That supports a large change's direction, and not its size. The other quantities are unchecked. No measured shift was compared for Li. Measured with Y alone, in other stacks: −0.14 V for 0.1 nm of its oxide, and −0.22 V for 0.7 nm (Zheng et al., IEEE Transactions on Electron Devices, 2022).", "limits": "There is no silicon channel, gate metal or fixed charge, and the layer was put at the interface by hand. The potentials have no explicit long-range electrostatics. PET-MAD's energies favour large dipoles more than r²SCAN's do, so it probably exaggerates differences between layers. The slab's free faces can set its gap. The melt's height is fixed by an assumed volume for each oxide, which the added thickness mostly repeats.", "note": "This is one small glass. Its step scatters from glass to glass by 0.6 to 1.2 V, depending on the layer, so only the mean of many is a prediction. A state's shares are as the DFT code divides it among the atoms, and another division would give other shares.", "zero_of_the_shifts": "The blank only adds HfO₂ to HfO₂, which should shift nothing, yet its vacuum step lies 0.26 ± 0.05 V from that of the stack with no layer, for an unknown cause. So the zero of these shifts is unsure by about that much, and those from the blank were mostly more negative than the measured ones.", "threshold_shift_of_all_cells_V": {"mean": -0.529, "standard_error": 0.073, "cells": 128, "mean_from_the_stack_with_no_layer": -0.265}, "r2SCAN": {"vacuum_step_hafnia_less_silica_eV": -2.934, "slab_gap_eV": 2.033, "highest_filled_state_shares": {"O": 0.93, "Si": 0.05, "Hf": 0.0, "Y": 0.0, "Li": 0.02}, "lowest_empty_state_shares": {"O": 0.44, "Si": 0.0, "Hf": 0.52, "Y": 0.04, "Li": 0.0}, "threshold_shift_V": 1.789, "largest_force_left_eV_per_angstrom": 1.306, "dopants": {"Li": {"effective_coordination_number": 2.18, "oxygen_bond_angstrom": 1.839, "share_of_its_oxygens_on_Si": 1.0, "share_of_its_oxygens_on_Hf": 0.4}, "Y": {"effective_coordination_number": 4.87, "oxygen_bond_angstrom": 2.258, "share_of_its_oxygens_on_Si": 0.59, "share_of_its_oxygens_on_Hf": 0.52}}, "Si_O_Si_bridges": 38, "oxygens_on_one_Si": 20, "O_O_bonds": 0}, "structure_from_the_learned_potentials": {"cell_angstrom": [10.5, 10.5, 29.0], "elements": "O O O O O O O O O Si O O Si Si O Si Si Si O O O O O O O Si O O O O O Si O O O O O O O O O O Si Si Si O Si O O O Si O O O Si Si O O Si Si Si O Si O Si Si O O Si O Si Si O Hf O O Hf Hf Hf O O Hf Hf O O O O Hf O O O O Hf Hf Hf Hf Hf O O O O Hf Hf O O O Hf O Hf O O O Hf Hf O O Hf O O Hf O Hf O O O Hf Hf O O O O O O Hf O O O O O O O O O O Y Y Li Y O O O O O Y Y O O O O O Y Li", "tags": "011011101101010001010010001001110010000111001101111111010001000001001111211122121221111211221111112221122222122211212222221212211111221222121111111111111111111111", "positions_angstrom": [[2.528, 2.356, 7.899], [3.326, 9.562, 9.586], [8.953, 0.552, 10.407], [9.384, 2.866, 5.626], [2.211, 5.807, 17.451], [8.327, 4.744, 12.499], [0.692, 5.773, 14.327], [5.701, 1.542, 8.284], [3.069, 9.962, 14.81], [2.057, 8.546, 9.792], [9.777, 0.232, 5.896], [0.895, 9.688, 9.877], [1.121, 2.605, 8.673], [1.097, 4.639, 13.227], [4.651, 5.591, 5.356], [5.046, 5.304, 8.51], [5.757, 1.38, 6.671], [9.8, 9.756, 9.931], [10.267, 6.33, 7.711], [0.43, 3.209, 13.437], [6.161, 8.542, 8.014], [0.676, 4.146, 8.516], [5.562, 9.379, 10.546], [8.3, 8.687, 6.344], [2.06, 7.514, 8.497], [2.782, 2.344, 6.28], [3.572, 10.318, 12.15], [6.246, 7.569, 5.571], [6.214, 5.723, 7.478], [7.954, 7.443, 13.651], [9.404, 8.72, 11.169], [9.398, 4.61, 11.322], [2.756, 3.814, 5.592], [6.211, 10.37, 6.197], [7.024, 2.338, 10.44], [10.495, 1.789, 7.831], [9.468, 9.701, 8.35], [2.093, 6.323, 6.187], [4.251, 1.66, 6.058], [4.572, 1.447, 10.484], [1.346, 2.152, 10.153], [7.095, 7.521, 10.51], [6.706, 8.83, 6.517], [8.045, 3.649, 6.212], [4.216, 10.375, 10.649], [8.845, 5.263, 17.817], [3.29, 5.213, 6.175], [6.77, 7.664, 16.035], [2.722, 4.651, 13.039], [4.889, 6.689, 9.407], [4.145, 10.498, 13.646], [5.331, 3.973, 9.427], [8.132, 1.478, 12.732], [0.351, 5.252, 11.851], [1.117, 7.121, 7.226], [8.357, 1.826, 11.179], [1.428, 1.684, 5.631], [7.371, 4.934, 5.384], [9.78, 4.975, 8.478], [3.921, 4.841, 14.118], [6.162, 5.963, 5.873], [6.855, 2.518, 6.236], [9.676, 9.382, 6.779], [8.59, 4.231, 7.652], [10.389, 1.69, 6.2], [5.918, 7.979, 9.537], [3.717, 4.89, 7.705], [0.492, 8.458, 6.534], [7.936, 6.903, 15.196], [9.162, 5.361, 9.923], [5.621, 2.381, 9.648], [1.425, 9.856, 15.146], [3.586, 9.135, 23.644], [5.322, 1.142, 19.02], [9.394, 0.112, 17.665], [3.992, 2.748, 19.266], [1.837, 2.735, 23.214], [1.838, 7.984, 23.211], [9.778, 8.649, 17.422], [7.089, 6.694, 23.58], [1.915, 0.669, 17.934], [3.586, 5.32, 22.113], [5.337, 7.983, 23.212], [0.709, 9.058, 13.979], [0.155, 0.539, 20.025], [3.523, 4.113, 15.58], [5.113, 9.542, 18.338], [0.09, 0.07, 22.113], [8.16, 8.061, 18.803], [0.142, 7.277, 18.511], [0.085, 3.885, 23.637], [5.336, 9.45, 21.824], [2.986, 9.415, 18.113], [4.047, 6.085, 16.654], [8.933, 6.309, 19.471], [1.886, 6.302, 19.439], [0.196, 1.786, 17.071], [6.612, 2.824, 18.932], [0.088, 6.696, 23.58], [3.588, 1.445, 23.586], [1.838, 4.199, 21.822], [7.755, 3.697, 17.195], [5.286, 4.461, 19.215], [8.839, 9.454, 21.82], [1.839, 1.472, 21.632], [8.84, 6.725, 21.626], [8.837, 2.733, 23.207], [0.088, 9.137, 23.638], [8.821, 1.02, 19.506], [7.084, 3.884, 23.633], [5.334, 1.471, 21.626], [7.088, 1.444, 23.577], [5.136, 2.724, 15.525], [2.135, 1.857, 19.539], [5.337, 6.722, 21.628], [5.069, 6.414, 18.406], [5.335, 2.734, 23.207], [8.836, 4.202, 21.819], [8.843, 1.474, 21.624], [0.086, 5.319, 22.112], [1.84, 6.721, 21.628], [7.087, 0.067, 22.111], [7.025, 0.154, 19.924], [3.587, 3.886, 23.639], [7.165, 2.616, 15.599], [7.086, 5.319, 22.112], [3.587, 0.068, 22.117], [0.153, 5.37, 20.061], [1.963, 7.732, 11.167], [5.617, 4.332, 17.143], [3.502, 5.224, 20.03], [3.551, 0.269, 19.885], [1.84, 9.448, 21.82], [8.838, 7.986, 23.208], [4.182, 6.355, 14.641], [3.587, 6.694, 23.584], [0.087, 1.444, 23.584], [5.335, 4.2, 21.817], [7.025, 5.53, 19.969], [7.088, 9.135, 23.637], [3.774, 8.111, 16.703], [1.157, 3.049, 18.299], [4.469, 1.493, 14.15], [9.809, 3.36, 16.063], [7.331, 8.88, 12.12], [5.44, 9.299, 16.016], [0.823, 2.18, 11.788], [5.983, 7.939, 19.582], [9.031, 2.509, 18.296], [5.116, 1.212, 16.982], [7.966, 5.266, 15.299], [0.766, 0.822, 15.408], [2.647, 8.11, 19.438], [0.349, 7.603, 12.505], [0.158, 5.433, 16.43], [1.214, 9.05, 16.633], [5.341, 4.122, 13.823], [5.521, 9.619, 13.807], [9.366, 7.4, 15.943], [9.491, 3.003, 11.053], [8.744, 3.172, 14.035], [6.726, 5.34, 13.17]]}, "structure_after_r2SCAN": {"cell_angstrom": [10.5, 10.5, 29.0], "elements": "O O O O O O O O O Si O O Si Si O Si Si Si O O O O O O O Si O O O O O Si O O O O O O O O O O Si Si Si O Si O O O Si O O O Si Si O O Si Si Si O Si O Si Si O O Si O Si Si O Hf O O Hf Hf Hf O O Hf Hf O O O O Hf O O O O Hf Hf Hf Hf Hf O O O O Hf Hf O O O Hf O Hf O O O Hf Hf O O Hf O O Hf O Hf O O O Hf Hf O O O O O O Hf O O O O O O O O O O Y Y Li Y O O O O O Y Y O O O O O Y Li", "tags": "011011101101010001010010001001110010000111001101111111010001000001001111211122121221111211221111112221122222122211212222221212211111221222121111111111111111111111", "positions_angstrom": [[2.528, 2.356, 7.899], [3.421, 9.585, 9.458], [8.991, 0.658, 10.149], [9.384, 2.866, 5.626], [2.596, 6.213, 17.058], [8.971, 4.655, 12.823], [1.226, 5.835, 13.99], [5.701, 1.542, 8.284], [3.036, 10.429, 14.579], [2.12, 8.619, 9.71], [9.777, 0.232, 5.896], [1.026, 9.822, 9.715], [1.121, 2.605, 8.673], [1.602, 4.707, 12.857], [4.651, 5.591, 5.356], [5.046, 5.304, 8.51], [5.757, 1.38, 6.671], [9.938, 9.88, 9.853], [10.267, 6.33, 7.711], [1.192, 3.203, 13.168], [6.161, 8.542, 8.014], [0.676, 4.146, 8.516], [5.592, 9.443, 10.526], [8.3, 8.687, 6.344], [2.06, 7.514, 8.497], [2.782, 2.344, 6.28], [3.524, 10.472, 12.026], [6.246, 7.569, 5.571], [6.214, 5.723, 7.478], [8.409, 7.694, 13.386], [9.572, 8.88, 11.092], [9.663, 4.526, 11.369], [2.756, 3.814, 5.592], [6.211, 10.37, 6.197], [7.023, 2.343, 10.484], [10.495, 1.789, 7.831], [9.468, 9.701, 8.35], [2.093, 6.323, 6.187], [4.251, 1.66, 6.058], [4.555, 1.516, 10.443], [1.287, 2.178, 10.163], [7.237, 7.678, 10.432], [6.706, 8.83, 6.517], [8.045, 3.649, 6.212], [4.249, 10.423, 10.542], [9.321, 5.502, 17.421], [3.29, 5.213, 6.175], [7.761, 8.682, 15.836], [3.194, 4.903, 12.529], [4.958, 6.681, 9.452], [4.201, 10.702, 13.46], [5.366, 3.98, 9.413], [8.254, 1.076, 12.572], [0.673, 5.203, 11.57], [1.117, 7.121, 7.226], [8.378, 1.753, 11.098], [1.428, 1.684, 5.631], [7.371, 4.934, 5.384], [9.78, 4.975, 8.478], [4.338, 5.131, 13.651], [6.162, 5.963, 5.873], [6.855, 2.518, 6.236], [9.676, 9.382, 6.779], [8.59, 4.231, 7.652], [10.389, 1.69, 6.2], [5.96, 7.998, 9.532], [3.717, 4.89, 7.705], [0.492, 8.458, 6.534], [8.417, 7.372, 14.959], [9.183, 5.199, 9.99], [5.656, 2.405, 9.628], [1.438, 10.172, 14.804], [3.95, 9.528, 23.198], [5.662, 1.522, 18.655], [9.68, 0.378, 17.368], [4.313, 3.142, 18.869], [2.201, 3.127, 22.768], [2.201, 8.376, 22.766], [9.917, 8.889, 17.014], [7.453, 7.087, 23.134], [2.275, 1.111, 17.41], [3.95, 5.712, 21.668], [5.701, 8.375, 22.766], [0.785, 9.305, 13.682], [0.525, 1.089, 19.56], [3.851, 4.447, 15.117], [5.426, 9.92, 17.991], [0.454, 0.462, 21.667], [8.463, 8.314, 18.468], [0.457, 7.728, 18.222], [0.449, 4.278, 23.192], [5.7, 9.842, 21.378], [3.32, 9.806, 17.576], [4.384, 6.496, 16.18], [9.302, 6.56, 19.043], [2.23, 6.742, 19.015], [0.456, 2.094, 16.741], [6.956, 3.179, 18.569], [0.452, 7.088, 23.134], [3.952, 1.838, 23.14], [2.202, 4.591, 21.376], [8.042, 4.13, 16.636], [5.636, 4.804, 18.755], [9.203, 9.846, 21.374], [2.203, 1.865, 21.186], [9.204, 7.117, 21.18], [9.201, 3.125, 22.761], [0.452, 9.53, 23.192], [9.124, 1.412, 19.068], [7.448, 4.276, 23.187], [5.698, 1.863, 21.18], [7.452, 1.836, 23.131], [5.476, 3.046, 15.074], [2.452, 2.248, 19.068], [5.701, 7.114, 21.183], [5.532, 6.76, 17.844], [5.699, 3.126, 22.761], [9.2, 4.595, 21.373], [9.206, 1.866, 21.178], [0.45, 5.711, 21.666], [2.204, 7.113, 21.183], [7.451, 0.46, 21.665], [7.358, 0.498, 19.512], [3.951, 4.279, 23.194], [7.561, 2.956, 15.102], [7.45, 5.712, 21.666], [3.951, 0.461, 21.672], [0.553, 5.688, 19.638], [2.042, 7.881, 11.115], [5.888, 4.559, 16.719], [3.896, 5.684, 19.58], [3.832, 0.681, 19.424], [2.204, 9.84, 21.374], [9.202, 8.378, 22.762], [4.646, 6.638, 14.174], [3.951, 7.086, 23.138], [0.451, 1.837, 23.138], [5.698, 4.593, 21.372], [7.377, 5.859, 19.538], [7.452, 9.528, 23.191], [4.255, 8.543, 16.189], [1.487, 3.485, 17.776], [4.684, 1.681, 13.872], [10.147, 3.615, 15.608], [7.499, 9.121, 11.957], [5.999, 9.913, 15.738], [2.091, 2.086, 11.686], [6.342, 8.286, 19.118], [9.312, 2.84, 17.812], [5.56, 1.57, 16.617], [7.846, 5.873, 15.282], [0.589, 1.076, 14.964], [3.017, 8.538, 18.938], [0.434, 7.646, 12.415], [0.694, 5.509, 16.085], [1.386, 9.435, 16.32], [5.726, 4.329, 13.441], [5.545, 9.794, 13.611], [9.988, 7.454, 15.537], [9.521, 2.894, 11.232], [9.559, 2.594, 13.695], [7.39, 5.312, 13.459]]}, "run_times": ["melt and quench of 2 cells with the learned potential PET-MAD, 64 runs (162 atoms): 1,920 to 5,790 s each on 4 vCPUs (AMD EPYC, Intel Xeon).", "r²SCAN relaxation, 128 runs (162 atoms): 92 to 1,271 s each on 16 vCPUs (AMD EPYC, Intel Xeon).", "HSE06 single point, 4 runs (162 atoms): 438 to 804 s each on 16 vCPUs (AMD EPYC, Intel Xeon)."]}